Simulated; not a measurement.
{"formula": "Bi2CoMnO6", "space_group": "C2/c", "property": "Bader charges", "method": {"name": "r²SCAN+U (U = 2.3 eV on Co and 1.7 eV on Mn), with Bader's analysis of the density", "program": "our DFT code", "known_error": "In our tests on over 100 crystals, our DFT code's and VASP's mean charges of an element differed by 0.01 e in the median, and by about 0.3 e at most, in perchlorates, where our DFT code's match a calculation with all the electrons."}, "notes": ["A Bader charge is not an oxidation state: in a salt it's usually smaller, and in an alloy it also counts how the atoms share the space.", "Our own script averages the atoms' charges, and gives any maximum of the density on a bond between two like atoms of a non-metal or metalloid to those atoms.", "The values leave out spin–orbit coupling.", "The remaining notes are on the crystal's structure and ground state.", "In our tests on oxides, the gap in r²SCAN with a U missed measured ones by 0.5 eV on average, and was about as often too wide as too narrow.", "r²SCAN+U can choose the wrong magnetic order, or give one to a crystal that really has none."], "structure": {"cell": {"a": 9.548, "b": 5.445, "c": 9.645, "beta": 107.98}, "sites": [["Bi", "8f", 0.1328, 0.2183, 0.6251], ["Co", "4e", 0, 0.2428, 0.25], ["Mn", "4c", 0.25, 0.25, 0], ["O", "8f", 0.0921, 0.1922, 0.0808], ["O", "8f", 0.1522, 0.0412, 0.8413], ["O", "8f", 0.1617, 0.4628, 0.3879]], "relaxed_in": "r²SCAN+U (U = 2.3 eV on Co and 1.7 eV on Mn)", "starting_structure": "a calculated one from the Materials Project"}, "values": {"mean_charges_e": {"Bi": 1.95, "Co": 1.43, "Mn": 1.99, "O": -1.22}, "mean_basin_volumes_Å3": {"Bi": 17.2, "Co": 8.9, "Mn": 6.7, "O": 11.5}}, "ground_state": {"method": "r²SCAN+U", "program": "our DFT code", "energy_above_hull_meV_per_atom": 22, "magnetic_order": "ferromagnetic"}, "notes_on_the_results": {"notes": ["The remaining notes are on the crystal's structure and ground state.", "The crystal's relaxation began in space group C2 with 20 atoms in the primitive cell, and ended within 0.03 Å of the higher symmetry of space group C2/c."]}, "run_times": {"this_property": ["Our DFT code, r²SCAN+U single point with Bader charges (20 atoms, 192 k-points, spin-polarised): 49 s on 16 vCPUs (AMD EPYC)."]}}